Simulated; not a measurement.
{"formula": "Cu3VSeS3", "space_group": "R3m", "property": "spin–orbit splittings at the band edges", "method": {"name": "r²SCAN with spin–orbit coupling", "program": "dft", "known_error": "In our tests on 11 semiconductors with no atom heavier than tellurium, r²SCAN's split-off energies were typically 5% under the measured ones (in Carrier and Wei, arXiv:cond-mat/0403409), while its gaps are usually too narrow, and its spin splittings have had only one test against measurement (Sakano et al., arXiv:1205.3005)."}, "notes": ["The bands, and so the gap, were made self-consistent with spin–orbit coupling, with no atom moved.", "Coordinates of k are in the reciprocal axes of the conventional cell.", "The remaining notes are on the crystal's structure and ground state.", "r²SCAN puts Cu's and Ag's filled d levels too high, so such a compound's gap is typically 0.6 to 1.1 eV too narrow, and can close."], "structure": {"cell": {"a": 7.747, "c": 9.223}, "sites": [["Cu", "9b", 0.1639, 0.8361, 0], ["V", "3a", 0, 0, 0.169], ["Se", "3a", 0, 0, 0.4227], ["S", "9b", 0.1788, 0.8212, 0.7544]], "relaxed_in": "r²SCAN", "starting_structure": "a guess, made by putting other elements into another crystal's structure, and relaxing or resizing it with learned potentials"}, "values": {"r²SCAN_gap_without_the_coupling_eV": 1.11, "r²SCAN_gap_with_the_coupling_eV": 1.1, "valence_top_at": "zone-boundary point k = (0, 1, 0.5)", "conduction_bottom_at": "zone-boundary point k = (0.5, 0, 0.5)", "valence_spin_splitting_meV": 0, "valence_spin_splitting_coefficient_α_eV_Å": "under 0.05", "conduction_spin_splitting_meV": 0, "conduction_spin_splitting_coefficient_α_eV_Å": "under 0.05"}, "ground_state": {"method": "r²SCAN", "program": "dft", "energy_above_hull_meV_per_atom": 0, "magnetic_order": "none"}, "notes_on_the_results": {"notes": ["Without the coupling, the valence edge at the zone-boundary point k = (0, 1, 0.5) has three levels within 47 meV. With it, the second pair of levels there lies 15 meV lower than the first, and the third 71 meV lower. The closest fit to one threefold level has a split-off energy of 44 meV. That doesn't count as a value, since unrelated levels can fit so small an energy by chance.", "Without the coupling, the conduction edge isn't a threefold level that lies clear of the other bands, so it gets no split-off energy.", "Spins at the valence edge: the band's two branches lie within 1 meV of each other. Near the zone-boundary point k = (0, 1, 0.5) they have no splitting that is linear in k, or one with a coefficient under 0.05 eV Å.", "Spins at the conduction edge: the band's two branches lie within 1 meV of each other. Near the zone-boundary point k = (0.5, 0, 0.5) they have no splitting that is linear in k, or one with a coefficient under 0.05 eV Å. The fit gives about 0.036, which is too small to be resolved here."]}, "run_times": {"this_property": ["r²SCAN+SOC single point with band energies (8 atoms, 54 k-points, with a search for the band edges over many further k-points): 19 s on 16 vCPUs (AMD EPYC)."]}}